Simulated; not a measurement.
{"formula": "Rb4MgPu3O12", "space_group": "Im-3m", "property": "relaxed structure and formation energy", "method": {"name": "r²SCAN", "program": "dft", "known_error": "On compounds of Pa to Cm in our tests, with or without rVV10, it missed over 50 measured formation enthalpies by 0.07 to 0.08 eV per atom and 147 volumes by 2.2% on average."}, "notes": ["A learned potential took the relaxation's first steps, and DFT finished it. No distortion of lower symmetry was looked for, except any that an order of spins or orbitals brings, so the crystal may be unstable against one.", "The values with spin–orbit coupling rest on a further run, with no atom moved and the spins started along c. All the others leave it out. With Pa to Cm we haven't tested the coupling's effect on the formation energy against measurement, and it can differ much between functionals and between programs.", "The hull is built from a list of measured and predicted phases of these elements, in the same method. Most of those were relaxed by a learned potential and then loosely by DFT, which in a few left the potential's cell as it was.", "In our tests the cohesive energies of Th to Cm missed by up to 1 eV per atom.", "The density takes Pu's mass number as 244.", "A label such as O1 counts that element's sites, in the structure's order.", "The formation energy is relative to bcc Rb, hcp Mg, distorted δ-Pu (not its usual form, antiferromagnetic in r²SCAN, unlike the real metal) and O₂ molecules.", "Our list of phases has no other structure of this formula, so none was compared.", "A partly filled 5f shell has several states in r²SCAN, and a calculation can end in one that is up to 0.1 eV per atom above the lowest, with another gap and another ranking of the magnetic orders.", "The moments on plutonium are the spins alone, without the orbital moment, which opposes the spin and is usually as large or larger. The real moments on plutonium, and their order, may be quite different, or they may vanish.", "Plutonium has no stable isotope, so this crystal is radioactive.", "Its two gaps alone don't show whether spin–orbit coupling has inverted the bands.", "With spin–orbit coupling a gap in r²SCAN is usually too narrow, unless the bands are inverted, so it needn't be nearer the real one than the gap without.", "r²SCAN can choose the wrong magnetic order, or give one to a crystal that really has none."], "values": {"formation_energy_eV_per_atom": -2.539, "energy_above_hull_meV_per_atom": 56, "cohesive_energy_eV_per_atom": 4.96, "band_gap_eV": 0.36, "density_g_per_cm3": 7.04, "volume_Å3_per_atom": 15.21, "magnetic_order": "ferromagnetic", "kind_of_order_is_decided_in_this_method": true, "net_moment_μB_per_formula_unit": 6.0, "formation_energy_with_spin_orbit_eV_per_atom": -2.61, "band_gap_with_spin_orbit_eV": 0.1, "dimensions_of_bonding": 3, "is_polar": false, "nearest_neighbours_Å": {"Pu–O": 1.95, "Mg–O": 2.28, "Rb–O": 3.0}, "neighbours": {"Rb": "12 O at 3.00 Å [RbO₁₂ cuboctahedron]", "Mg": "6 O at 2.28 Å [MgO₆ octahedron]", "Pu": "6 O (2 at 1.95 and 4 at 2.12 Å) [PuO₆ octahedron]", "O1": "2 Pu at 2.12 Å (180° apart) and 4 Rb at 3.00 Å", "O2": "1 Pu at 1.95 Å, 1 Mg at 2.28 Å and 4 Rb at 3.00 Å"}, "shortest_distances_of_other_pairs_Å": {"Rb–Mg": 3.67, "Rb–Pu": 3.67}, "lowest_mixture_of_other_formulas": [{"formula": "Rb2Pu2O7", "space_group": "P-1", "share_of_atoms": 0.55, "formation_energy_eV_per_atom": -2.613, "structure_is_by_analogy": true}, {"formula": "Rb2PuO4", "space_group": "I4/mmm", "share_of_atoms": 0.35, "formation_energy_eV_per_atom": -2.46, "structure_is_from": "the Materials Project"}, {"formula": "MgO", "space_group": "Fm-3m", "share_of_atoms": 0.1, "formation_energy_eV_per_atom": -2.973, "structure_is_from": "the Materials Project"}], "energy_above_that_mixture_meV_per_atom": 56}, "structure": {"cell": {"a": 8.474}, "sites": [["Rb", "8c", 0.25, 0.25, 0.25], ["Mg", "2a", 0, 0, 0], ["Pu", "6b", 0, 0.5, 0.5], ["O", "12d", 0.25, 0, 0.5], ["O", "12e", 0.2696, 0, 0]], "relaxed_in": "r²SCAN", "before_relaxation": {"source": "a calculated one from the Alexandria database", "space_group": "Im-3m", "cell": {"a": 8.551}, "sites": [["Rb", "8c", 0.25, 0.25, 0.25], ["Mg", "2a", 0, 0, 0], ["Pu", "6b", 0, 0.5, 0.5], ["O", "12d", 0.25, 0, 0.5], ["O", "12e", 0.2689, 0, 0]]}}, "notes_on_the_results": {"notes": ["Through its 6 O, Mg shares corners with 6 Pu. Through its 6 O, Pu shares corners with 2 Mg and 4 Pu (Pu–O–Pu 180°). That count leaves out Rb.", "Whether the band gap is direct is left open, since the calculated cell is nearly 4 copies of a smaller one, whose bands it folds together. r²SCAN puts the filled 5f levels of plutonium too high and the empty ones too low, so the real gap may be much wider than r²SCAN's, as it was by 1.5 to 2 eV in our tests of three dioxides."]}, "run_times": {"relaxation_and_ground_state": ["The learned potential PET-OMat, first guess at the structure, which DFT may not use (20 atoms): 7 s on 4 vCPUs (AMD EPYC).", "r²SCAN single point, 5 runs (20 atoms): from 24 s (4×4×4 k-mesh, light settings) to 54 s (4×4×4 k-mesh, spin-polarised, light settings) on 4 vCPUs (Intel Xeon), summing to 3.6 min.", "r²SCAN single point, 14 runs (spin-polarised): from 9 s to 4.9 min (both of those: 40 atoms, 32 k-points, light settings) on 16 vCPUs, summing to 16 min.", "r²SCAN relaxation (20 atoms, 4×4×4 k-mesh, spin-polarised, 4 steps): 29 s on 16 vCPUs (Intel Xeon).", "r²SCAN single point with band energies, 3 runs (20 atoms, spin-polarised): from 18 s (4×4×4 k-mesh, bands at 12 k-points) to 38 s (256 k-points, bands at 12 k-points) on 16 vCPUs (Intel Xeon), summing to 78 s.", "r²SCAN+SOC single point with band energies, 2 runs (20 atoms, 4×4×4 k-mesh): 2.8 min (bands at 12 k-points) and 4.9 min (with a search for the band edges over many further k-points) on 16 vCPUs (Intel Xeon).", "Together these used 7.0 vCPU-hours."]}}